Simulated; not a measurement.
{"formula": "LaIrGe2", "space_group": "Immm", "property": "Mössbauer parameters", "of": {"nucleus": "193Ir"}, "method": {"name": "r²SCAN", "program": "dft", "known_error": "These runs use's own PAW data, which differ from the ground state's."}, "notes": ["Spin–orbit coupling is left out, which can move the gradients at and beside Ir. In our tests it moved some heavy elements' by next to nothing, and Bi's in Bi₂Se₃ by over half.", "Where the asymmetry is near 1, the signs and Vzz's axis say little."], "values": {"sites": {"Ir": {"isomer_shift_mm_per_s": 0.09, "quadrupole_splitting_mm_per_s": -2.88, "Vzz_1e21_V_per_m2": -16.5, "asymmetry": 0.93, "Vzz_axis": "at 38° to its shortest bond (to Ge)"}}}, "structure": {"cell": {"a": 4.455, "b": 9.033, "c": 16.316}, "sites": [["La", "4g", 0, 0.2418, 0], ["La", "4i", 0, 0, 0.2082], ["Ir", "8l", 0, 0.2461, 0.3533], ["Ge", "4i", 0, 0, 0.4216], ["Ge", "4j", 0.5, 0, 0.0775], ["Ge", "8l", 0, 0.3442, 0.198]], "relaxed_in": "r²SCAN", "starting_structure": "a calculated one from the Alexandria database"}, "ground_state": {"method": "r²SCAN", "program": "dft", "energy_above_hull_meV_per_atom": 28, "magnetic_order": "none"}, "notes_on_the_results": {"notes": ["The parameters are for atoms at rest. Velocities are for the γ ray of 73 keV. The splitting has the sign of eQVzz, for the ground level's tabulated quadrupole moment Q of +751 mb (Stone, IAEA, INDC(NDS)-0833, 2021).", "By Löwdin's projections in the DFT code, Ir's d orbitals hold 8.05 electrons, and dxy + dx²−y² − (dxz + dyz)/2 − dz² is −0.03, with z along the axis of Vzz. These counts move charge from anions to cations, so they compare only between sites with like neighbours, and to about 0.03 electron. A positive imbalance makes Vzz more positive, but uneven p orbitals, which aren't counted, often outweigh it.", "The isomer shift is against Ir metal, from the density at the nucleus by a straight line that is fitted to the measured shifts of 7 sites. So few sites make the known error itself unsure, and five of them are complex ions, which we calculated in salts of our own choice.", "The remaining notes are on the crystal's structure and ground state.", "The crystal lies 28 meV per atom above another structure of this formula, one built by analogy with a form of LaRhGe₂, in space group Cmcm."]}, "run_times": {"this_property": ["r²SCAN single point with electric field gradients (16 atoms, 648 k-points): 2.3 min on 4 vCPUs (Intel Xeon).", "r²SCAN single point with electric field gradients on a coarser k-mesh as a check (16 atoms, 288 k-points): 52 s on 4 vCPUs (Intel Xeon).", "r²SCAN single point (16 atoms, 288 k-points): 25 s on 16 vCPUs (Intel Xeon).", "Together these used 19 vCPU-minutes."]}}